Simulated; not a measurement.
{"formula": "Zn6Ga2Al", "space_group": "P-1", "property": "plasma frequency and Fermi velocity", "method": {"name": "r²SCAN", "program": "The DFT code and BoltzTraP2 26.3.1", "known_error": "In our tests on 28 metals, its plasma frequencies missed the measured ones by 13% in the median and were mostly too high, most of all in the magnets Fe and FeSn, at 1.7 and 2.6 times the measured."}, "notes": ["The sums over the Fermi surface are at 300 K, without spin–orbit coupling. The plasma frequency is Drude's, unscreened. All electrons are taken to have one mean free path λ, which isn't calculated. Correlations that make electrons heavier are left out.", "The remaining notes are on the crystal's structure and ground state.", "The crystal's structure is within 0.1 Å of space group C2/m."], "caution": "Some of these results are doubtful; see the notes after them.", "structure": {"cell": {"a": 2.85, "b": 6.379, "c": 7.684, "alpha": 89.23, "beta": 100.41, "gamma": 90.3}, "sites": [["Zn", "2i", 0.1188, 0.3225, 0.2377], ["Zn", "2i", 0.2243, 0.6659, 0.4504], ["Zn", "2i", 0.3326, 0.0065, 0.6628], ["Ga", "2i", 0.4436, 0.3419, 0.8823], ["Al", "1a", 0, 0, 0]], "relaxed_in": "r²SCAN", "starting_structure": "a calculated one from the Alexandria database"}, "values": {"plasma_frequency_eV": 9.48, "rms_fermi_velocity_1e5_m_per_s": 13.9, "resistivity_times_mean_free_path_1e-16_ohm_m2": 8.08, "lowest_plasma_frequency_eV": 8.47, "highest_plasma_frequency_eV": 10.14, "resistivity_times_mean_free_path_along_best_axis_1e-16_ohm_m2": 7.43, "resistivity_times_mean_free_path_along_worst_axis_1e-16_ohm_m2": 9.66}, "ground_state": {"method": "r²SCAN", "program": "dft", "energy_above_hull_meV_per_atom": 55, "magnetic_order": "none"}, "notes_on_the_results": {"notes": ["The plasma frequency is 10.14 eV at 14° from the normal to the ab plane, 9.74 at 6° from a and 8.47 at 12° from the normal to the ac plane, with a root mean square of 9.48. On their own k-mesh, these sums have 0.27 states per eV and atom at the Fermi level.", "The resistivity times λ is 7.43 × 10⁻¹⁶ Ω m² at 33° from [101], 7.52 at 18° from [10−1] and 9.66 at 7° from the normal to the ac plane, with a harmonic mean of 8.08.", "These figures aren't quite converged: between the two densest k-meshes that were used, the lowest, the middle and the highest plasma frequency differ by 0.32, 0.43 and 0.21 eV, and their root mean square by 3%.", "A check of the slopes at some points suggests that the interpolation makes the plasma frequency about 3% too low."]}, "run_times": {"this_property": ["r²SCAN single point with band energies, 33 runs (9 atoms, 336 k-points): from 12 s to 27 s (both of those: bands at 994 k-points) on 16 vCPUs (AMD EPYC), summing to 10 min.", "BoltzTraP2, band interpolation and Boltzmann transport, 3 runs (9 atoms, 7 bands): from 14 s (799 irreducible k-points) to 32 s (2,114 irreducible k-points) on 4 vCPUs (AMD EPYC), summing to 61 s.", "BoltzTraP2, band interpolation and Boltzmann transport, 2 runs (9 atoms, 7 bands): 85 s (6,085 irreducible k-points) and 14 min (16,900 irreducible k-points) on 32 vCPUs.", "Together these used 11 vCPU-hours."]}}